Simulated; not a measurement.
{"formula": "Rb2Bi(IO3)5", "space_group": "Aem2", "property": "orbital make-up of the electronic states", "method": {"name": "r²SCAN, with Löwdin's projections of the states", "program": "our DFT code", "known_error": "In our tests on 61 crystals, our DFT code and VASP agreed within 0.05 eV on a centre and 1 point on a share nine times in ten, but another choice of orbitals often changes a share by 10 to 60% of itself, and typically moves a centre by 0.1 eV, or by 0.3 for an early metal's d and 0.7 for a metal's p."}, "notes": ["Our DFT code projects the states on free atoms' orbitals, made orthogonal by Löwdin's method, and our own script averages over energy, so counts and shares are approximate.", "A shell's centre is the mean energy of the middle 80% of its filled states, over all its element's atoms, and its marks are the means around their 10% and 90% points. Its count includes its share of the bonds, so a formally empty shell has one too.", "What a shell has below the lowest energy that is counted, as in the 2s bands of N, O and F, is left out, so its count can be short.", "Energies are from the valence-band top, and states are counted down to −12 eV, or −17 for Rb 4p and Bi 6s. A shell may have gaps between its marks, so its centre is a mean and needn't be a level. Weight in a distant band can pull a mark far out, and the centre too.", "The shares of the highest filled and the lowest empty state are means over any states that are degenerate with them. Those within 0.3 eV can differ, since a flatter band nearby can outweigh that state.", "The rest of the states lies in shells that aren't named, such as most elements' outer s, or in no orbital, as between the atoms. Most metals' empty p shells aren't projected on, so their neighbours' counts and shares take in part of that weight.", "These states are calculated without spin–orbit coupling, which would split Bi 6p, I 5p and Rb 4p.", "The remaining notes are on the crystal's structure and ground state.", "With spin–orbit coupling a gap in r²SCAN is usually too narrow, so it needn't be nearer the real one than the gap without."], "caution": "The crystal's structure or ground state is in some doubt; see the notes after the results.", "values": {"filled_shells": {"Rb 4p": {"electrons_per_atom": 6.0, "centre_eV": -8.43, "lower_mark_eV": -8.6, "upper_mark_eV": -8.2}, "Bi 6s": {"electrons_per_atom": 1.9, "centre_eV": -7.75, "lower_mark_eV": -11.1, "upper_mark_eV": -0.6}, "Bi 6p": {"electrons_per_atom": 1.2, "centre_eV": -3.83, "lower_mark_eV": -6.9, "upper_mark_eV": -1.5}, "I 5p": {"electrons_per_atom": 2.2, "centre_eV": -4.96, "lower_mark_eV": -7.3, "upper_mark_eV": -2.3}, "O 2p": {"electrons_per_atom": 5.0, "centre_eV": -2.23, "lower_mark_eV": -5.7, "upper_mark_eV": -0.6}}, "shares_within_0.3_eV_of_the_valence_band_top_percent": {"O 2p": 80, "I 5p": 5, "Bi 6s": 5, "Bi 6p": 1, "the rest": 9}, "shares_within_0.3_eV_of_the_conduction_band_bottom_percent": {"I 5p": 48, "O 2p": 22, "Bi 6p": 14, "the rest": 16}, "shares_of_the_highest_filled_state_percent": {"O 2p": 81, "I 5p": 8, "the rest": 11}, "shares_of_the_lowest_empty_state_percent": {"I 5p": 45, "O 2p": 19, "Bi 6p": 18, "the rest": 18}}, "structure": {"cell": {"a": 8.251, "b": 23.518, "c": 8.299}, "sites": [["Rb", "4a", 0, 0, 0], ["Rb", "4c", 0.4777, 0.25, 0.0111], ["Bi", "4b", 0.5, 0, 0.4098], ["I", "4c", 0.0565, 0.25, 0.4608], ["I", "8d", 0.2394, 0.134, 0.7696], ["I", "8d", 0.2708, 0.1065, 0.2589], ["O", "4c", 0.0984, 0.25, 0.677], ["O", "8d", 0.0658, 0.0813, 0.2434], ["O", "8d", 0.1868, 0.1647, 0.9635], ["O", "8d", 0.1947, 0.1929, 0.4072], ["O", "8d", 0.2832, 0.0619, 0.8388], ["O", "8d", 0.3141, 0.0816, 0.464], ["O", "8d", 0.3788, 0.0425, 0.1773], ["O", "8d", 0.4416, 0.1632, 0.7517]], "relaxed_in": "r²SCAN", "starting_structure": "a measured one from the Crystallography Open Database"}, "ground_state": {"method": "r²SCAN", "program": "our DFT code", "energy_above_hull_meV_per_atom": 0, "magnetic_order": "none"}, "notes_on_the_results": {"notes": ["The highest energy at which Rb 4p holds most of the states is −8.15 eV, and the next band begins 1.75 eV above that.", "The remaining notes are on the crystal's structure and ground state.", "The ground state's band edges weren't searched for again with spin–orbit coupling, so its gap with that may be too wide.", "Without spin–orbit coupling, a wide gap in r²SCAN of an oxide of Bi is typically within about 10% of the measured edge of absorption."]}, "run_times": {"this_property": ["Our DFT code, r²SCAN single point with density of states (46 atoms, 48 k-points, 7×7×7 k-mesh for the density of states): 5.0 min on 16 vCPUs (AMD EPYC)."]}}